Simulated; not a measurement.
{"pair": "La–Au", "atomic_numbers": [57, 79], "series": ["Short-range repulsion between La and another atom", "Short-range repulsion between Au and another atom"], "about": "The energy of two neutral atoms as they're pushed together, over that of the separate atoms in the same method. It sets how an ion scatters and slows in plasma etching, sputtering and implantation. Each value is that of the lowest electronic state found with the nuclei at rest. A real collision can be too fast to stay in that state, and can eject electrons, and in a solid the neighbours change the last few eV.", "method": "All-electron calculations in PySCF, spin-unrestricted, with scalar relativity (spin-free X2C), Gaussian nuclei, density fitting and no spin–orbit coupling. The basis is Dyall's uncontracted all-electron triple-zeta one, to which we added even-tempered diffuse functions, and d and f functions in its gaps. It has no counterpoise correction. Of the functionals, r²SCAN is the main one, and only ωB97M-V has a term for dispersion.", "search": "At each distance r²SCAN searched the spins and the numbers of filled σ, π, δ and φ orbitals, in the like double-zeta basis, with real orbitals and the symmetry C2v. It moved one electron at a time, tried the neighbouring distances' configurations and orbitals, and tried opposite spins on the two atoms. The other methods ranked up to twelve of its configurations within 2 eV of its lowest, in that basis. Its own lowest few and each of theirs were then run in the triple-zeta basis, where each method gives its lowest. They all start from r²SCAN's orbitals, so they can miss a state that it puts higher or lacks, as where Hartree–Fock would part the two spins further, or slide into another of the same symmetry. No solution's stability was tested, so one may be a saddle point, and too high. For each free atom, up to eight within 2 eV were run in every method. A d-block atom was also run from every high-spin filling of its s and d orbitals, and of their hybrids. Under about 100 eV, Hartree–Fock then made a like search of its own for the pair, and gives the lower of its two results. MP2 and CCSD(T) weren't run on that search's states.", "correlated_methods": "CCSD(T) is unrestricted MP2 in the triple-zeta basis, plus the difference between CCSD(T) and MP2 in the double-zeta one, without its highest empty orbitals. For the pair it's the lowest over the configurations that are lowest in r²SCAN, ωB97M-V or MP2. A run with an amplitude over 0.6 has broken down, and isn't counted, for the pair or for an atom. CCSD(T) also needs the same Hartree–Fock determinant in both bases. So under 100 eV it isn't given where a jump in the difference between their MP2 correlation energies suggests otherwise, as at about 0.2% of points. MP2 and CCSD(T) correlate the outer 22 of the 136 electrons, and are given only at distances where a gap still lies between those and the rest. In MP2 tests of four heavy pairs that freeze shallow shells, that raised the repulsion by up to 4% at 20 to 110 eV, and by up to 16% at a few eV.", "formulas": "ZBL, Kr–C and Molière aren't calculations of this pair. They're the general screened Coulomb formulas that simulators of sputtering and implantation use, with the last two on Firsov's screening length, as in SDTrimSP's manual (Mutzke et al., report IPP 2019-02).", "numerical_checks": "A sample of 89 pairs was searched again, about twice as widely. Atoms with open d shells are the hardest to search, and there is one such atom in 39 of those pairs, and two in 14. Of the sample's 1845 distances, the second search was over 0.05 eV lower at 5 (at worst by 0.08 eV, for Mg–La at 2.2 Å, or 4% of its energy of 2.11 eV), and the first at 4 (at worst by 0.12 eV, for Br–Zr at 2 Å, or 7.1% of its energy of -1.67 eV). At 24 test geometries of 12 pairs, a much finer grid, exact integrals on the same density, and dropping fewer nearly dependent functions each moved r²SCAN's repulsion by at most 0.004 eV, and at most 0.7%.", "lab_check": "This sort of pair hasn't been checked against measurements, which we have only for pairs of noble gases. Pairs of noble gases missed our check against 26 curves of 14 pairs, which were fitted to the scattering of fast beams between 1954 and 1974, and mostly come from one review (Leonas, Sov. Phys. Usp. 15, 266 (1973)). At the middles of those curves, from 0.4 to 78 eV, r²SCAN's closest approach is off by a mean 5.4% (the mark was 5%, the signed mean is +3.7% and the worst 13%), CCSD(T)'s by 5.4% and the ZBL formula's by 9.7%. In its changes between pairs, of a mean 0.61 Å, r²SCAN is off by 21% (the mark was a third), with the right sign in 219 of the 222 over 0.1 Å.", "doubts": ["CCSD(T) puts the free La atom's configuration that is lowest in r²SCAN 0.4 eV over another. So the two methods' curves end in unlike atoms, and r²SCAN's last few eV are less sure, as are the formulas' errors against them."], "free_atoms_in_r²SCAN": {"La": {"spin": 3, "highest_filled_level_eV": -2.94, "spin_in_other_methods": {"LDA": 1, "PBE0": 1, "ωB97M-V": 1, "MP2": 1, "CCSD(T)": 1}}, "Au": {"spin": 1, "highest_filled_level_eV": -6.33}}, "energies_eV": [{"distance_Å": 0.4, "r²SCAN": 9278.2, "LDA": 9256.3, "PBE0": 9273.9, "ωB97M-V": 9278.3, "Hartree–Fock": 9291.7, "ZBL": 10462.3, "Kr–C": 8959.1, "Molière": 10950.5}, {"distance_Å": 0.45, "r²SCAN": 6490.6, "LDA": 6472.4, "PBE0": 6488.2, "ωB97M-V": 6492.0, "Hartree–Fock": 6506.2, "MP2": 6499.3, "CCSD(T)": 6501.2, "ZBL": 7350.5, "Kr–C": 6205.5, "Molière": 7874.2}, {"distance_Å": 0.5, "r²SCAN": 4693.7, "LDA": 4678.1, "PBE0": 4692.3, "ωB97M-V": 4695.7, "Hartree–Fock": 4710.5, "MP2": 4703.9, "CCSD(T)": 4705.9, "ZBL": 5283.5, "Kr–C": 4396.8, "Molière": 5746.2}, {"distance_Å": 0.6, "r²SCAN": 2593.4, "LDA": 2579.7, "PBE0": 2593.3, "ωB97M-V": 2596.3, "Hartree–Fock": 2615.5, "MP2": 2605.4, "CCSD(T)": 2608.6, "ZBL": 2877.8, "Kr–C": 2328.3, "Molière": 3158.2}, {"distance_Å": 0.7, "r²SCAN": 1488.7, "LDA": 1477.4, "PBE0": 1489.4, "ωB97M-V": 1491.6, "Hartree–Fock": 1508.3, "MP2": 1496.3, "CCSD(T)": 1501.2, "ZBL": 1652.7, "Kr–C": 1300.0, "Molière": 1788.2}, {"distance_Å": 0.8, "r²SCAN": 897.7, "LDA": 888.2, "PBE0": 898.4, "ωB97M-V": 900.2, "Hartree–Fock": 914.3, "MP2": 904.3, "CCSD(T)": 907.3, "ZBL": 987.7, "Kr–C": 753.3, "Molière": 1034.1}, {"distance_Å": 0.9, "r²SCAN": 553.0, "LDA": 545.1, "PBE0": 553.3, "ωB97M-V": 554.8, "Hartree–Fock": 567.4, "MP2": 558.3, "CCSD(T)": 560.8, "ZBL": 609.4, "Kr–C": 448.2, "Molière": 607.6}, {"distance_Å": 1.0, "r²SCAN": 342.1, "LDA": 336.3, "PBE0": 342.6, "ωB97M-V": 343.7, "Hartree–Fock": 354.0, "MP2": 345.8, "CCSD(T)": 348.1, "ZBL": 386.4, "Kr–C": 271.9, "Molière": 361.4}, {"distance_Å": 1.1, "r²SCAN": 212.8, "LDA": 208.4, "PBE0": 213.4, "ωB97M-V": 214.2, "Hartree–Fock": 222.4, "MP2": 215.8, "CCSD(T)": 217.5, "ZBL": 250.9, "Kr–C": 167.3, "Molière": 217.2}, {"distance_Å": 1.2, "r²SCAN": 133.6, "LDA": 130.2, "PBE0": 134.3, "ωB97M-V": 134.8, "Hartree–Fock": 141.5, "MP2": 136.0, "CCSD(T)": 137.4, "ZBL": 166.5, "Kr–C": 104.1, "Molière": 131.6}, {"distance_Å": 1.3, "r²SCAN": 84.46, "LDA": 81.7, "PBE0": 85.16, "ωB97M-V": 85.6, "Hartree–Fock": 91.18, "MP2": 86.27, "CCSD(T)": 87.55, "ZBL": 112.6, "Kr–C": 65.29, "Molière": 80.3}, {"distance_Å": 1.4, "r²SCAN": 53.45, "LDA": 51.13, "PBE0": 54.16, "ωB97M-V": 54.53, "Hartree–Fock": 59.38, "MP2": 54.79, "CCSD(T)": 56.03, "ZBL": 77.55, "Kr–C": 41.24, "Molière": 49.29}, {"distance_Å": 1.5, "r²SCAN": 33.57, "LDA": 31.56, "PBE0": 34.28, "ωB97M-V": 34.63, "Hartree–Fock": 38.97, "MP2": 34.53, "CCSD(T)": 35.77, "ZBL": 54.25, "Kr–C": 26.2, "Molière": 30.41}, {"distance_Å": 1.6, "r²SCAN": 20.69, "LDA": 18.93, "PBE0": 21.42, "ωB97M-V": 21.77, "Hartree–Fock": 25.76, "MP2": 21.36, "CCSD(T)": 22.62, "ZBL": 38.49, "Kr–C": 16.73, "Molière": 18.85}, {"distance_Å": 1.8, "r²SCAN": 6.879, "LDA": 5.428, "PBE0": 7.605, "ωB97M-V": 7.994, "Hartree–Fock": 11.21, "MP2": 7.241, "CCSD(T)": 8.319, "ZBL": 20.08, "Kr–C": 6.901, "Molière": 7.319}, {"distance_Å": 2.0, "r²SCAN": 0.853, "LDA": -0.459, "PBE0": 1.443, "ωB97M-V": 1.863, "Hartree–Fock": 4.695, "MP2": 0.941, "CCSD(T)": 1.928, "ZBL": 10.88, "Kr–C": 2.883, "Molière": 2.878}, {"distance_Å": 2.2, "r²SCAN": -1.823, "LDA": -2.916, "PBE0": -1.279, "ωB97M-V": -0.919, "Hartree–Fock": 1.391, "MP2": -1.82, "CCSD(T)": -1.11, "ZBL": 6.063, "Kr–C": 1.217, "Molière": 1.143}, {"distance_Å": 2.4, "r²SCAN": -3.061, "LDA": -3.842, "PBE0": -2.562, "ωB97M-V": -2.232, "Hartree–Fock": -0.279, "MP2": -3.181, "CCSD(T)": -2.552, "ZBL": 3.45, "Kr–C": 0.518, "Molière": 0.458}], "closest_approach": {"about": "The turning point of a head-on collision with that energy in the centre-of-mass frame, by interpolating each method's energies.", "values": [{"energy_eV": 1, "distance_Å": {"r²SCAN": 1.992, "LDA": 1.932, "PBE0": 2.024, "ωB97M-V": 2.047, "Hartree–Fock": 2.232, "MP2": 1.997, "CCSD(T)": 2.047, "ZBL": 2.857, "Kr–C": 2.246, "Molière": 2.229}, "formulas'_errors_in_%_of_r²SCAN's_distance": {"ZBL": 43.4, "Kr–C": 12.7, "Molière": 11.9}, "of_the_methods_but_Hartree–Fock": {"spread_in_%_of_r²SCAN's_distance": 5.8, "against_ZBL": "all stop the atoms closer together"}}, {"energy_eV": 3, "distance_Å": {"r²SCAN": 1.909, "LDA": 1.864, "PBE0": 1.932, "ωB97M-V": 1.949, "Hartree–Fock": 2.088, "MP2": 1.915, "CCSD(T)": 1.954, "ZBL": 2.45, "Kr–C": 1.991, "Molière": 1.991}, "formulas'_errors_in_%_of_r²SCAN's_distance": {"ZBL": 28.4, "Kr–C": 4.3, "Molière": 4.3}, "of_the_methods_but_Hartree–Fock": {"spread_in_%_of_r²SCAN's_distance": 4.7, "against_ZBL": "all stop the atoms closer together"}}, {"energy_eV": 10, "distance_Å": {"r²SCAN": 1.738, "LDA": 1.712, "PBE0": 1.751, "ωB97M-V": 1.758, "Hartree–Fock": 1.827, "MP2": 1.746, "CCSD(T)": 1.766, "ZBL": 2.028, "Kr–C": 1.716, "Molière": 1.734}, "formulas'_errors_in_%_of_r²SCAN's_distance": {"ZBL": 16.7, "Kr–C": -1.3, "Molière": -0.2}, "of_the_methods_but_Hartree–Fock": {"spread_in_%_of_r²SCAN's_distance": 3.1, "against_ZBL": "all stop the atoms closer together"}}, {"energy_eV": 30, "distance_Å": {"r²SCAN": 1.524, "LDA": 1.51, "PBE0": 1.529, "ωB97M-V": 1.531, "Hartree–Fock": 1.563, "MP2": 1.53, "CCSD(T)": 1.539, "ZBL": 1.675, "Kr–C": 1.47, "Molière": 1.503}, "formulas'_errors_in_%_of_r²SCAN's_distance": {"ZBL": 9.9, "Kr–C": -3.5, "Molière": -1.4}, "of_the_methods_but_Hartree–Fock": {"spread_in_%_of_r²SCAN's_distance": 1.9, "against_ZBL": "all stop the atoms closer together"}}, {"energy_eV": 100, "distance_Å": {"r²SCAN": 1.263, "LDA": 1.257, "PBE0": 1.265, "ωB97M-V": 1.266, "Hartree–Fock": 1.279, "MP2": 1.267, "CCSD(T)": 1.27, "ZBL": 1.331, "Kr–C": 1.208, "Molière": 1.255}, "formulas'_errors_in_%_of_r²SCAN's_distance": {"ZBL": 5.4, "Kr–C": -4.3, "Molière": -0.6}, "of_the_methods_but_Hartree–Fock": {"spread_in_%_of_r²SCAN's_distance": 1.1, "against_ZBL": "all stop the atoms closer together"}}, {"energy_eV": 300, "distance_Å": {"r²SCAN": 1.028, "LDA": 1.024, "PBE0": 1.028, "ωB97M-V": 1.029, "Hartree–Fock": 1.035, "MP2": 1.03, "CCSD(T)": 1.031, "ZBL": 1.058, "Kr–C": 0.98, "Molière": 1.036}, "formulas'_errors_in_%_of_r²SCAN's_distance": {"ZBL": 3.0, "Kr–C": -4.6, "Molière": 0.9}, "of_the_methods_but_Hartree–Fock": {"spread_in_%_of_r²SCAN's_distance": 0.8, "against_ZBL": "all stop the atoms closer together"}}, {"energy_eV": 1000, "distance_Å": {"r²SCAN": 0.778, "LDA": 0.776, "PBE0": 0.778, "ωB97M-V": 0.779, "Hartree–Fock": 0.782, "MP2": 0.78, "CCSD(T)": 0.78, "ZBL": 0.798, "Kr–C": 0.747, "Molière": 0.806}, "formulas'_errors_in_%_of_r²SCAN's_distance": {"ZBL": 2.5, "Kr–C": -4.0, "Molière": 3.6}, "of_the_methods_but_Hartree–Fock": {"spread_in_%_of_r²SCAN's_distance": 0.5, "against_ZBL": "all stop the atoms closer together"}}, {"energy_eV": 3000, "distance_Å": {"r²SCAN": 0.575, "LDA": 0.574, "PBE0": 0.575, "ωB97M-V": 0.575, "Hartree–Fock": 0.576, "MP2": 0.575, "CCSD(T)": 0.576, "ZBL": 0.593, "Kr–C": 0.559, "Molière": 0.609}, "formulas'_errors_in_%_of_r²SCAN's_distance": {"ZBL": 3.2, "Kr–C": -2.7, "Molière": 6.0}, "of_the_methods_but_Hartree–Fock": {"spread_in_%_of_r²SCAN's_distance": 0.3, "against_ZBL": "all stop the atoms closer together"}}]}, "momentum_transfer_cross_section": {"about": "The classical scattering integral of 1 − cos θ over the impact area, at that energy in the centre-of-mass frame, by our own quadrature. A calculated curve counts only where it's positive, so the pair's attraction is left out. The nuclear stopping is the energy that the moving atom loses to one at rest, integrated over the impact area, and so is that area times half its loss in a head-on collision. It's for the elements' mean masses, and leaves out electronic stopping.", "values": [{"energy_eV": 100, "area_Å²": {"r²SCAN": 5.66, "LDA": 5.6, "PBE0": 5.68, "ωB97M-V": 5.68, "Hartree–Fock": 5.81, "MP2": 5.71, "CCSD(T)": 5.73, "ZBL": 6.37, "Kr–C": 5.15, "Molière": 5.5}, "formulas'_errors_in_%_of_r²SCAN's_area": {"ZBL": 12.5, "Kr–C": -9.0, "Molière": -3.0}, "nuclear_stopping": {"La on Au": {"energy_in_the_laboratory_eV": 171, "eV_Å²": {"r²SCAN": 468.0, "ZBL": 527.0}}, "Au on La": {"energy_in_the_laboratory_eV": 242, "eV_Å²": {"r²SCAN": 664.0, "ZBL": 747.0}}}}, {"energy_eV": 300, "area_Å²": {"r²SCAN": 3.82, "LDA": 3.79, "PBE0": 3.82, "ωB97M-V": 3.83, "Hartree–Fock": 3.88, "MP2": 3.84, "CCSD(T)": 3.85, "ZBL": 4.09, "Kr–C": 3.47, "Molière": 3.83}, "formulas'_errors_in_%_of_r²SCAN's_area": {"ZBL": 6.9, "Kr–C": -9.2, "Molière": 0.1}, "nuclear_stopping": {"La on Au": {"energy_in_the_laboratory_eV": 512, "eV_Å²": {"r²SCAN": 948.0, "ZBL": 1010.0}}, "Au on La": {"energy_in_the_laboratory_eV": 725, "eV_Å²": {"r²SCAN": 1340.0, "ZBL": 1440.0}}}}, {"energy_eV": 1000, "area_Å²": {"r²SCAN": 2.28, "LDA": 2.27, "PBE0": 2.28, "ωB97M-V": 2.29, "Hartree–Fock": 2.31, "MP2": 2.29, "CCSD(T)": 2.3, "ZBL": 2.38, "Kr–C": 2.08, "Molière": 2.39}, "formulas'_errors_in_%_of_r²SCAN's_area": {"ZBL": 4.2, "Kr–C": -8.8, "Molière": 4.7}, "nuclear_stopping": {"La on Au": {"energy_in_the_laboratory_eV": 1705, "eV_Å²": {"r²SCAN": 1890.0, "ZBL": 1970.0}}, "Au on La": {"energy_in_the_laboratory_eV": 2418, "eV_Å²": {"r²SCAN": 2680.0, "ZBL": 2790.0}}}}, {"energy_eV": 3000, "area_Å²": {"r²SCAN": 1.29, "LDA": 1.29, "PBE0": 1.29, "ωB97M-V": 1.29, "Hartree–Fock": 1.3, "MP2": 1.29, "CCSD(T)": 1.3, "ZBL": 1.36, "Kr–C": 1.21, "Molière": 1.43}, "formulas'_errors_in_%_of_r²SCAN's_area": {"ZBL": 5.4, "Kr–C": -6.5, "Molière": 10.4}, "nuclear_stopping": {"La on Au": {"energy_in_the_laboratory_eV": 5116, "eV_Å²": {"r²SCAN": 3200.0, "ZBL": 3380.0}}, "Au on La": {"energy_in_the_laboratory_eV": 7254, "eV_Å²": {"r²SCAN": 4540.0, "ZBL": 4790.0}}}}]}, "electronic_states": {"about": "In r²SCAN. The screening is the energy as a share of the bare nuclei's repulsion. The spin is the excess of electrons with one spin over those with the other, or 2S. Where S² is well over S(S + 1), the determinant mixes several spin states, and its spin needn't be the true ground state's. Other methods' spins are given where their lowest configuration's differs. A dipole is positive if the second atom's end is. The next configuration's energy is over the lowest's, and is given only where one that was run lies within 1 eV. It has to differ in its numbers of σ, π, δ or φ electrons, or of doubly filled orbitals.", "values": [{"distance_Å": 0.4, "screening": 0.0572, "electrons": "46 σ, 55 π, 27 δ, 8 φ", "spin": 2, "S²": 2.01, "highest_filled_level_eV": -4.76, "dipole_D": -3.37, "next_configuration_eV": 0.27, "starts_tried": 18}, {"distance_Å": 0.45, "screening": 0.045, "electrons": "46 σ, 54 π, 28 δ, 8 φ", "spin": 2, "S²": 2.01, "highest_filled_level_eV": -4.67, "dipole_D": -2.72, "starts_tried": 13}, {"distance_Å": 0.5, "screening": 0.0362, "electrons": "46 σ, 54 π, 28 δ, 8 φ", "spin": 2, "S²": 2.01, "highest_filled_level_eV": -4.28, "dipole_D": -3.22, "starts_tried": 13}, {"distance_Å": 0.6, "screening": 0.024, "electrons": "46 σ, 54 π, 28 δ, 8 φ", "spin": 2, "S²": 2.01, "highest_filled_level_eV": -4.5, "dipole_D": -2.19, "next_configuration_eV": 0.4, "starts_tried": 20}, {"distance_Å": 0.7, "screening": 0.0161, "electrons": "46 σ, 56 π, 28 δ, 6 φ", "spin": 2, "S²": 2.01, "highest_filled_level_eV": -2.49, "dipole_D": -1.55, "spin_in_other_methods": {"Hartree–Fock": 6}, "next_configuration_eV": 0.36, "starts_tried": 28}, {"distance_Å": 0.8, "screening": 0.0111, "electrons": "49 σ, 56 π, 27 δ, 4 φ", "spin": 2, "S²": 2.02, "highest_filled_level_eV": -2.94, "dipole_D": 2.56, "spin_in_other_methods": {"PBE0": 4, "ωB97M-V": 4, "Hartree–Fock": 6, "CCSD(T)": 4}, "next_configuration_eV": 0.12, "starts_tried": 36}, {"distance_Å": 0.9, "screening": 0.00768, "electrons": "50 σ, 57 π, 25 δ, 4 φ", "spin": 2, "S²": 2.03, "highest_filled_level_eV": -2.47, "dipole_D": 2.15, "next_configuration_eV": 0.09, "starts_tried": 24}, {"distance_Å": 1.0, "screening": 0.00528, "electrons": "50 σ, 58 π, 24 δ, 4 φ", "spin": 2, "S²": 2.01, "highest_filled_level_eV": -2.36, "dipole_D": -0.32, "next_configuration_eV": 0.27, "starts_tried": 18}, {"distance_Å": 1.1, "screening": 0.00361, "electrons": "50 σ, 58 π, 24 δ, 4 φ", "spin": 2, "S²": 2.02, "highest_filled_level_eV": -2.79, "dipole_D": -3.33, "next_configuration_eV": 0.77, "starts_tried": 16}, {"distance_Å": 1.2, "screening": 0.00247, "electrons": "50 σ, 58 π, 24 δ, 4 φ", "spin": 2, "S²": 2.03, "highest_filled_level_eV": -3.03, "dipole_D": -5.08, "next_configuration_eV": 0.96, "starts_tried": 16}, {"distance_Å": 1.3, "screening": 0.00169, "electrons": "50 σ, 58 π, 24 δ, 4 φ", "spin": 2, "S²": 2.02, "highest_filled_level_eV": -3.11, "dipole_D": -6.25, "next_configuration_eV": 0.95, "starts_tried": 17}, {"distance_Å": 1.4, "screening": 0.00115, "electrons": "50 σ, 58 π, 24 δ, 4 φ", "spin": 2, "S²": 2.02, "highest_filled_level_eV": -3.1, "dipole_D": -7.01, "next_configuration_eV": 0.88, "starts_tried": 16}, {"distance_Å": 1.5, "screening": 0.000777, "electrons": "50 σ, 58 π, 24 δ, 4 φ", "spin": 2, "S²": 2.02, "highest_filled_level_eV": -3.02, "dipole_D": -7.46, "next_configuration_eV": 0.69, "starts_tried": 16}, {"distance_Å": 1.6, "screening": 0.000511, "electrons": "50 σ, 58 π, 24 δ, 4 φ", "spin": 2, "S²": 2.02, "highest_filled_level_eV": -2.91, "dipole_D": -7.68, "next_configuration_eV": 0.49, "starts_tried": 16}, {"distance_Å": 1.8, "screening": 0.000191, "electrons": "50 σ, 58 π, 24 δ, 4 φ", "spin": 2, "S²": 2.01, "highest_filled_level_eV": -2.67, "dipole_D": -7.7, "next_configuration_eV": 0.11, "starts_tried": 19}, {"distance_Å": 2.0, "screening": 2.63e-05, "electrons": "51 σ, 57 π, 24 δ, 4 φ", "spin": 2, "S²": 2.01, "highest_filled_level_eV": -3.01, "dipole_D": -3.06, "next_configuration_eV": 0.16, "starts_tried": 19}, {"distance_Å": 2.2, "screening": -6.18e-05, "electrons": "51 σ, 56 π, 25 δ, 4 φ", "spin": 2, "S²": 2.0, "highest_filled_level_eV": -2.8, "dipole_D": -0.8, "spin_in_other_methods": {"ωB97M-V": 0, "MP2": 0, "CCSD(T)": 0}, "next_configuration_eV": 0.01, "starts_tried": 22}, {"distance_Å": 2.4, "screening": -0.000113, "electrons": "51 σ, 56 π, 25 δ, 4 φ", "spin": 2, "S²": 2.0, "highest_filled_level_eV": -2.92, "dipole_D": -1.59, "spin_in_other_methods": {"ωB97M-V": 0, "MP2": 0, "CCSD(T)": 0}, "next_configuration_eV": 0.16, "starts_tried": 21}]}, "convergence_with_the_basis": [{"distance_Å": 0.6, "r²SCAN_eV": {"double_zeta": 2650.2, "triple_zeta": 2593.4, "quadruple_zeta": 2577.3}, "triple_over_quadruple_in_%": 0.6}, {"distance_Å": 1.0, "r²SCAN_eV": {"double_zeta": 350.9, "triple_zeta": 342.1, "quadruple_zeta": 339.4}, "triple_over_quadruple_in_%": 0.8}, {"distance_Å": 1.5, "r²SCAN_eV": {"double_zeta": 34.69, "triple_zeta": 33.57, "quadruple_zeta": 33.08}, "triple_over_quadruple_in_%": 1.5}, {"distance_Å": 1.8, "r²SCAN_eV": {"double_zeta": 7.353, "triple_zeta": 6.879, "quadruple_zeta": 6.698}, "triple_over_quadruple_in_%": 2.7}], "against_VASP": {"about": "How close VASP's PAW files can come. These are other runs than those above: r²SCAN without spin and with Fermi smearing of 0.3 eV, for the pair and its atoms, so that both codes treat spin and occupations alike. The values are free energies. VASP had its PBE-made files, a cubic box of 11 Å and the stated cutoff. Its error is against PySCF with all electrons, and includes those of its frozen cores, its overlapping spheres, its cutoff and its box, and that of PySCF's basis. The box's reached 3.5% in tests with Cs, at 3 eV. VASP's error is given as a percentage only where the all-electron repulsion is over 3 eV. A null is a run that didn't converge or finish, as VASP's may not where its spheres overlap far.", "values": [{"distance_Å": 1.1, "all_electrons_eV": 213.1, "VASP_eV": {"La_s and Au at 400 eV": 164.7, "La and Au at 400 eV": 149.2, "La_GW and Au_sv_GW at 900 eV": 203.2}, "error_in_%": {"La_s and Au at 400 eV": -22.7, "La and Au at 400 eV": -30.0, "La_GW and Au_sv_GW at 900 eV": -4.7}}, {"distance_Å": 1.2, "all_electrons_eV": 133.9, "VASP_eV": {"La_s and Au at 400 eV": 120.4, "La and Au at 400 eV": 106.1, "La_GW and Au_sv_GW at 900 eV": 134.5}, "error_in_%": {"La_s and Au at 400 eV": -10.1, "La and Au at 400 eV": -20.8, "La_GW and Au_sv_GW at 900 eV": 0.4}}, {"distance_Å": 1.3, "all_electrons_eV": 84.79, "VASP_eV": {"La_s and Au at 400 eV": 88.63, "La and Au at 400 eV": 76.73, "La_GW and Au_sv_GW at 900 eV": 87.07}, "error_in_%": {"La_s and Au at 400 eV": 4.5, "La and Au at 400 eV": -9.5, "La_GW and Au_sv_GW at 900 eV": 2.7}}, {"distance_Å": 1.4, "all_electrons_eV": 53.75, "VASP_eV": {"La_s and Au at 400 eV": 65.16, "La and Au at 400 eV": 54.26, "La_GW and Au_sv_GW at 900 eV": 55.41}, "error_in_%": {"La_s and Au at 400 eV": 21.2, "La and Au at 400 eV": 1.0, "La_GW and Au_sv_GW at 900 eV": 3.1}}, {"distance_Å": 1.5, "all_electrons_eV": 33.8, "VASP_eV": {"La_s and Au at 400 eV": 47.12, "La and Au at 400 eV": 36.27, "La_GW and Au_sv_GW at 900 eV": 34.71}, "error_in_%": {"La_s and Au at 400 eV": 39.4, "La and Au at 400 eV": 7.3, "La_GW and Au_sv_GW at 900 eV": 2.7}}, {"distance_Å": 1.6, "all_electrons_eV": 20.84, "VASP_eV": {"La_s and Au at 400 eV": 32.68, "La and Au at 400 eV": 22.87, "La_GW and Au_sv_GW at 900 eV": 21.22}, "error_in_%": {"La_s and Au at 400 eV": 56.8, "La and Au at 400 eV": 9.7, "La_GW and Au_sv_GW at 900 eV": 1.8}}, {"distance_Å": 1.8, "all_electrons_eV": 6.785, "VASP_eV": {"La_s and Au at 400 eV": 12.47, "La and Au at 400 eV": 7.434, "La_GW and Au_sv_GW at 900 eV": 6.778}, "error_in_%": {"La_s and Au at 400 eV": 83.8, "La and Au at 400 eV": 9.6, "La_GW and Au_sv_GW at 900 eV": -0.1}}, {"distance_Å": 2.0, "all_electrons_eV": 0.672, "VASP_eV": {"La_s and Au at 400 eV": 2.299, "La and Au at 400 eV": 0.825, "La_GW and Au_sv_GW at 900 eV": 0.652}}, {"distance_Å": 2.2, "all_electrons_eV": -1.996, "VASP_eV": {"La_s and Au at 400 eV": -1.732, "La and Au at 400 eV": -1.959, "La_GW and Au_sv_GW at 900 eV": -1.99}}, {"distance_Å": 2.4, "all_electrons_eV": -3.105, "VASP_eV": {"La_s and Au at 400 eV": -3.063, "La and Au at 400 eV": -3.096, "La_GW and Au_sv_GW at 900 eV": -3.085}}]}, "run_times": ["a free atom's levels in PySCF, in r²SCAN and then Hartree–Fock, to choose its frozen core, 2 runs (1 atoms): 28 to 38 s each on 16 vCPUs (AMD EPYC).", "all-electron runs of a free atom in PySCF: a search of its configurations in r²SCAN, and then LDA, PBE0, ωB97M-V, Hartree–Fock, MP2 and CCSD(T), 2 runs (1 atoms): 216 to 1,109 s each on 16 vCPUs (AMD EPYC, Intel Xeon).", "all-electron runs of the pair at each distance in PySCF: a search of its configurations in r²SCAN, and then LDA, PBE0, ωB97M-V, Hartree–Fock, MP2 and CCSD(T) (2 atoms): 16,903 s on 32 vCPUs (AMD EPYC).", "a search of the pair's configurations, in all-electron Hartree–Fock in PySCF (2 atoms): 12,339 s on 32 vCPUs (AMD EPYC).", "all-electron runs of a free atom in PySCF, from each high-spin filling of its s and d orbitals: r²SCAN, LDA, PBE0, ωB97M-V, Hartree–Fock, MP2 and CCSD(T), 2 runs (1 atoms): 109 to 570 s each on 16 vCPUs (AMD EPYC).", "all-electron r²SCAN single points without spin in PySCF, of the pair and its atoms (2 atoms): 611 s on 16 vCPUs (AMD EPYC)."]}